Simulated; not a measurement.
{"formula": "RbK2In3Br6", "space_group": "C2/m", "property": "band gap", "method": {"name": "HSE06, without phonons or spin–orbit coupling, but for the values that name the coupling", "program": "dft", "known_error": "In our tests on 31 oxides and halides of Zn, Cd, Ga, In, Ge, Sn or Sb, HSE06's gap was nearly always narrower than the measured one, by 0.55 eV on average."}, "notes": ["Coordinates of k are in the reciprocal axes of the conventional cell."], "values": {"band_gap_eV": 3.36, "gap_type": "indirect", "valence_top_at": "zone-boundary point k = (0.5, 0.5, −0.5)", "conduction_bottom_at": "zone-boundary point k = (1, 0, −0.5)", "least_direct_gap_eV": 3.39, "least_direct_gap_at": "zone-boundary point k = (1, 0, −0.5)", "band_gap_with_spin_orbit_eV": 3.33}, "structure": {"cell": {"a": 20.391, "b": 4.663, "c": 9.387, "beta": 103.05}, "sites": [["Rb", "2a", 0, 0, 0], ["K", "4i", 0.3317, 0, 0.6602], ["In", "2c", 0, 0, 0.5], ["In", "4i", 0.3331, 0, 0.1664], ["Br", "4i", 0.1686, 0, 0.5864], ["Br", "4i", 0.1733, 0, 0.0967], ["Br", "4i", 0.4941, 0, 0.7408]], "relaxed_in": "r²SCAN+rVV10", "starting_structure": "a calculated one from the Alexandria database"}, "ground_state": {"method": "r²SCAN+rVV10", "program": "dft", "energy_above_hull_meV_per_atom": 53, "band_gap_eV": 2.85, "magnetic_order": "none"}, "notes_on_the_results": {"notes": ["The gap with spin–orbit coupling is HSE06's, less the 0.03 eV that the coupling takes from the gap in r²SCAN on this structure."]}, "run_times": {"this_property": ["HSE06 single point with band energies (12 atoms, 25 k-points, bands at 8 k-points): 25 s on 16 vCPUs (Intel Xeon).", "r²SCAN single point, 2 runs (12 atoms): 9 s (25 k-points) and 20 s (96 k-points) on 4 vCPUs (Intel Xeon).", "r²SCAN single point with band energies, 2 runs (12 atoms, 25 k-points): 12 s (bands at 63 k-points) and 16 s (bands at 46 k-points) on 16 vCPUs (Intel Xeon).", "r²SCAN single point with band energies (12 atoms, 25 k-points, bands at 15 k-points): 12 s on 4 vCPUs (Intel Xeon).", "r²SCAN+SOC single point with band energies (12 atoms, 25 k-points, with a search for the band edges over many further k-points): 24 s on 16 vCPUs (Intel Xeon).", "Together these used 23 vCPU-minutes.", "Of these, the runs added for a study of the band edges with spin–orbit coupling (methods run: r²SCAN, r²SCAN+SOC) used 17 vCPU-minutes.", "A calculation may also rest on runs that weren't added for it."]}}